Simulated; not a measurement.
{"formula": "Y2RuSnSi", "space_group": "C2/m", "property": "electric field gradients and quadrupole couplings", "method": {"name": "r²SCAN", "program": "dft", "known_error": "In our tests on 74 crystals, 83 quadrupole couplings of various elements lay typically 10% from the measured ones, and within 25% four times in five, though small ones can be far off."}, "notes": ["The gradients are for atoms at rest. Vzz is the tensor's principal value of largest size. A coupling is the size of eQVzz/h, for the isotope's tabulated quadrupole moment Q (Stone, IAEA, INDC(NDS)-0833, 2021). A site's number counts its element's sites in the structure's order.", "Spin–orbit coupling is left out, which can move the gradients at and beside Sn. In our tests it moved some heavy elements' by next to nothing, and Bi's in Bi₂Se₃ by over half."], "caution": "Some of these results are doubtful; see the notes after them.", "structure": {"cell": {"a": 10.949, "b": 4.286, "c": 10.606, "beta": 118.43}, "sites": [["Y", "4i", 0.0011, 0, 0.1579], ["Y", "4i", 0.1889, 0, 0.6252], ["Ru", "4i", 0.2642, 0, 0.1156], ["Sn", "4i", 0.4799, 0, 0.6284], ["Si", "4i", 0.346, 0, 0.9375]], "relaxed_in": "r²SCAN", "starting_structure": "a calculated one from the Open Quantum Materials Database"}, "values": {"sites": {"Y1": {"Vzz_1e21_V_per_m2": -4.68, "asymmetry": 0.24}, "Y2": {"Vzz_1e21_V_per_m2": -3.02, "asymmetry": 0.5}, "Ru": {"Vzz_1e21_V_per_m2": 3.81, "asymmetry": 0.49, "Vzz_axis": "towards a neighbouring Si", "isotope": "101Ru", "quadrupole_coupling_size_MHz": 42.3, "highest_NQR_line_MHz": 12.2}, "Sn": {"Vzz_1e21_V_per_m2": 14.7, "asymmetry": 0.15}, "Si": {"Vzz_1e21_V_per_m2": -3.5, "asymmetry": 0.79}}}, "ground_state": {"method": "r²SCAN", "program": "dft", "energy_above_hull_meV_per_atom": 54, "magnetic_order": "none"}, "notes_on_the_results": {"notes": ["By Löwdin's projections, Ru's d orbitals hold 7.52 electrons, and dxy + dx²−y² − (dxz + dyz)/2 − dz² is +0.09, with z along the axis of Vzz. These counts move charge from anions to cations, so they compare only between sites with like neighbours, and to about 0.03 electron. A positive imbalance makes Vzz more positive, but uneven p orbitals, which aren't counted, often outweigh it.", "At Y1, Y2, Sn and Si, a coarser mesh of k-points may change the gradient by up to a quarter, or by 0.04 × 10²¹ V/m² where it is small."]}, "run_times": {"this_property": ["r²SCAN single point with electric field gradients, 2 runs (10 atoms): 25 s (960 k-points) and 37 s (2,304 k-points) on 16 vCPUs (AMD EPYC).", "r²SCAN single point (10 atoms, 480 k-points): 15 s on 16 vCPUs (AMD EPYC).", "Together these used 21 vCPU-minutes."]}}